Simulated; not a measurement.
{"formula": "SiC", "space_group": "P6_3mc", "property": "Raman spectrum", "method": {"name": "harmonic modes at Γ, from force constants, Born charges and Raman tensors by perturbation theory in r²SCAN, with Placzek's formula for a powder's areas at 532 nm and 300 K, off resonance", "program": "Our DFT code, with our own scripts for the modes, their symmetries and their areas", "known_error": "In our tests on 40 insulators, half of 110 measured Raman lines were met within 1.4%, and nine in ten within 7%; the line of largest area was the one that is measured strongest in 8 of 10 crystals (whose spectra we took from memory), and no efficiency was set against a measured one."}, "notes": ["Strongest means of largest area. Widths aren't calculated, and a narrow line may stand taller.", "Stability away from Γ wasn't calculated.", "The remaining notes are on the crystal's structure and ground state.", "A crystal with this formula and space group has been made, but this one began from another, predicted structure, and needn't have the same arrangement of atoms.", "The gap in r²SCAN is typically 20 to 30% too narrow, by our tests."], "caution": "Some of these results are doubtful; see the notes after them.", "structure": {"cell": {"a": 3.078, "c": 10.076}, "sites": [["Si", "2a", 0, 0, 0], ["Si", "2b", "1/3", "2/3", 0.25], ["C", "2a", 0, 0, 0.1874], ["C", "2b", "1/3", "2/3", 0.4381]], "relaxed_in": "r²SCAN", "starting_structure": "a calculated one from the Alexandria database"}, "values": {"lines_allowed_by_symmetry": 10, "strongest_line_cm-1": 786, "strongest_line_percent_of_area": 36, "strongest_line_efficiency_1e-9_per_cm_per_sr": 58, "total_efficiency_1e-9_per_cm_per_sr": 160, "lines": [{"frequency_cm-1": 200, "symmetry": "E2", "area_percent_of_strongest": "<1", "kinetic_energy_and_motion": "Si 72%, C 28%"}, {"frequency_cm-1": 207, "symmetry": "E2", "area_percent_of_strongest": 9, "kinetic_energy_and_motion": "Si 73%, C 27%"}, {"frequency_cm-1": 271, "symmetry": "E1", "area_percent_of_strongest": 10, "kinetic_energy_and_motion": "Si 75%, C 25%"}, {"frequency_cm-1": 613, "symmetry": "A1", "area_percent_of_strongest": 3, "kinetic_energy_and_motion": "Si 100%"}, {"frequency_cm-1": 779, "symmetry": "E2", "area_percent_of_strongest": 99, "kinetic_energy_and_motion": "C 72%, Si 28%; stretches Si–C"}, {"frequency_cm-1": 786, "symmetry": "A1", "area_percent_of_strongest": 100, "kinetic_energy_and_motion": "C 70%, Si 30%; stretches Si–C"}, {"frequency_cm-1": 801, "symmetry": "E1", "area_percent_of_strongest": 51, "kinetic_energy_and_motion": "C 70%, Si 30%; stretches Si–C"}], "other_lines_cm-1": [769, 788, 845], "optical_modes_by_where_symmetry_allows_them": {"Raman": "4E2", "Raman and infrared": "3A1 + 3E1", "neither Raman nor infrared": "4B1"}, "mean_electronic_permittivity": 6.62}, "measured": ["Measured: electronic permittivity 6.78 (4H, along c).", "Measured: electronic permittivity 6.78 (4-layer polytype, along c, fit to measured refractive indices).", "Measured: electronic permittivity 6.56 (4H, in the basal plane)."], "ground_state": {"method": "r²SCAN", "program": "our DFT code", "energy_above_hull_meV_per_atom": 0, "magnetic_order": "none"}, "notes_on_the_results": {"notes": ["Of the 10 lines, 7 are described in full. What is described has about 99% of the area, and takes in every line that has 3% of the strongest one's area or more.", "The line at 779 cm⁻¹ is 99% as strong as the strongest, so a small error could make them change places.", "Polar modes are given at their transverse frequencies, with only the Raman area that is scattered near those. Their longitudinal and oblique waves scatter at other frequencies, up to 978 cm⁻¹, and are left out of the lines, the total and the shares.", "The remaining notes are on the crystal's structure and ground state.", "Another structure of this formula is level with the crystal within the error of its estimate. The estimate rests on a stored DFT result in VASP's r²SCAN, shifted by a fit to the scale of our DFT code's r²SCAN. Only the shift depends on a structure that a learned potential relaxed."]}, "run_times": {"this_property": ["Our DFT code, r²SCAN DFPT Γ-point phonons, permittivity and Born charges with their ground state (8 atoms, 192 k-points, 256-point k-mesh for the field's response in a reduced basis): 58 s on 16 vCPUs (AMD EPYC).", "Our DFT code, r²SCAN DFPT Raman tensors and χ⁽²⁾ with their ground state (8 atoms, 50 k-points, 576-point k-mesh for the field's response in a reduced basis): 2.3 min on 16 vCPUs (Intel Xeon).", "Together these used 53 vCPU-minutes."]}}